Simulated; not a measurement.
{"formula": "CeBeSc2N4", "space_group": "Cmcm", "property": "spin–orbit splittings at the band edges", "method": {"name": "r²SCAN with spin–orbit coupling", "program": "dft", "known_error": "In our tests on 11 semiconductors with no atom heavier than tellurium, r²SCAN's split-off energies were typically 5% under the measured ones (in Carrier and Wei, arXiv:cond-mat/0403409), while its gaps are usually too narrow, and its spin splittings have had only one test against measurement (Sakano et al., arXiv:1205.3005)."}, "notes": ["The bands, and so the gap, were made self-consistent with spin–orbit coupling, with no atom moved.", "The crystal has an inversion, which with time reversal keeps every level twofold, so no band's spins are split.", "Coordinates of k are in the reciprocal axes of the conventional cell."], "caution": "The crystal's structure or ground state is in some doubt; see the notes after the results.", "values": {"r²SCAN_gap_without_the_coupling_eV": 0.46, "r²SCAN_gap_with_the_coupling_eV": 0.46, "valence_top_at": "Γ", "conduction_bottom_at": "zone-boundary point k = (0, 1, 0)", "valence_spin_splitting_meV": 0, "valence_spin_splitting_coefficient_α_eV_Å": 0, "conduction_spin_splitting_meV": 0, "conduction_spin_splitting_coefficient_α_eV_Å": 0}, "structure": {"cell": {"a": 3.196, "b": 10.526, "c": 10.724}, "sites": [["Ce", "4c", 0, 0.1029, 0.25], ["Be", "4c", 0, 0.8294, 0.25], ["Sc", "8f", 0, 0.3678, 0.0505], ["N", "4a", 0, 0, 0], ["N", "4c", 0, 0.4307, 0.25], ["N", "8f", 0, 0.2674, 0.6249]], "relaxed_in": "r²SCAN", "starting_structure": "a calculated one from the Alexandria database"}, "ground_state": {"method": "r²SCAN", "program": "dft", "energy_above_hull_meV_per_atom": 31, "magnetic_order": "none"}, "notes_on_the_results": {"notes": ["Without the coupling, neither edge is a threefold level that lies clear of the other bands, so no split-off energy is given.", "The remaining notes are on the crystal's structure and ground state.", "In r²SCAN, a gap as narrow as this crystal's is often half the real one, or less."]}, "run_times": {"this_property": ["r²SCAN+SOC single point with band energies (16 atoms, 80 k-points, with a search for the band edges over many further k-points): 43 s on 16 vCPUs (Intel Xeon)."]}}